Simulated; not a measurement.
{"property": "binding of a point defect to a dislocation", "host": "GaAs", "host_structure": "zinc-blende", "dislocation": "perfect screw dislocation", "burgers_vector": "1/2⟨110⟩, 4.01 Å long", "line": "⟨110⟩", "form": "glide set, reconstructed with a double period, which in r²SCAN lies 0.04 eV/Å above the lowest form found", "defect": "Au in place of Ga", "series": ["Substitutes for Ga, and its vacancy, at the perfect screw dislocation (glide set) in GaAs, by defect", "Au in place of Ga at the dislocations of GaAs, by dislocation"], "definition": "The defect's energy in the perfect crystal less that at its best place found at the core, each over the same cell without it, so that a positive value means attraction. The defect is defined by the atoms added and removed, and may take any shape. The main value has the Fermi level at the middle of each method's own gap, and on each side the charge that HSE06 makes stable there, among those found. The cores' own bands keep their filling.", "cell": "A periodic cell of 576 atoms, 16.0 Å long along the line, has two straight dislocations of opposite sign. Each lies 20 Å from the nearest other, and the cell was strained to cancel its mean stress, except along the line. They were begun undissociated, and the cell is too small for widely split partials. One dislocation takes the defect.", "method": "Plane-wave PAW DFT in our DFT code, at 0 K, with no vibrations or spin–orbit coupling. Every run has a cutoff of 330 eV (the middle of its fade, and below the program's default for many elements), with our DFT code's larger frozen core for As, and Gaussian smearing of 0.01 eV. r²SCAN relaxed the structures, at its own lattice. The values in HSE06 and a dielectric-dependent r²SCAN hybrid (8.6% exact exchange, which is 1/ε∞ in r²SCAN) are single points on those. Each supercell's energy follows our DFT code's search for lower electronic states, magnetic ones included. The reference is a perfect supercell of 576 atoms with the same length along the line. Forces are under 0.02 eV/Å, at the k-point (¼, ¼, ¼). Charged cells have Kumagai and Oba's correction, with r²SCAN's static permittivity (a mean of 13.7), and the two cells are aligned by the potential at the atoms farthest from the cores. A charge counts only where our own test finds its carriers bound to the defect, and not spread through the cell or along a core. A carrier that only a hybrid's own relaxation would trap is missed.", "search": "At the core the learned potential PET-MAD made 63 relaxations, from unlike sites and from random leaps. At each charge of the main search another learned potential relaxed 43 starts. DFT relaxed 32 structures: the lowest of those and some sites picked for their strain or bonding, and at other charges its own lowest and some with a bond opened. The perfect crystal was searched likewise, with 9 in DFT.", "known_errors": "This kind of calculation missed its small check against measurements. In Si, r²SCAN binds neutral O 44% and neutral B 90% more strongly than measured, and neutral Au 53% more weakly, though measurements average over sites. A weaker check of sites, mostly against images of nitride alloys, passed with 9 of 10: in eight cases in GaN, AlN and diamond (four from one experiment) r²SCAN puts the solute on the observed side of the core, as its size alone would, and in GaN it picks the dislocation that gathers more Al, but not the one that gathers more Mg. Binding energies in other hosts, and the charge levels, are unchecked. In 15 repeats, a cell with 1.8 times the atoms changed r²SCAN's binding by 0.025 eV (3%) on average, and by up to 0.08 eV (20%) for a charged dopant in GaAs. In 5, a longer line changed it by 0.016 eV (1%) on average. In 29 random cases, two searches from different seeds, one twice as wide and neither with exchanges of atoms, gave main values within 0.05 eV in 25. For a vacancy and an interstitial in SiC they differed by 0.6 and 0.7 eV (19 and 66%). In 6 cases the energy at some charge differed by over 0.1 eV, so the other charges and the levels are less sure. On 67 bindings in 14 semiconductors, r²SCAN in VASP differed by 0.024 eV (2%) on average, and at most by 0.18 eV (43%), for Cu in InP. That leaves out five in which VASP ended in another spin state, and those in which it gave no value. In 58 tests of r²SCAN, PBEsol and RPBE on small cells, these settings gave forces within 0.5% of those at 600 eV with the default cores.", "charge": {"at_the_core": 0, "in_the_perfect_crystal": -1}, "binding_energy_eV": {"r²SCAN": 1.1, "HSE06": 1.1, "dielectric-dependent r²SCAN hybrid": 1.09}, "agreement": "All find attraction. They span 0.01 eV, or 1% of their mean size.", "by_charge": {"+3": {"r²SCAN at the core": "not calculated", "r²SCAN in the perfect crystal": "leaves holes in a band"}, "+2": {"r²SCAN at the core": "4 As at 2.51–2.59 Å, 0.0 μB", "r²SCAN in the perfect crystal": "4 As at 2.50 Å, 0.0 μB, and metastable, as freeing carriers to a band gains 0.08 eV"}, "+1": {"r²SCAN at the core": "3 As at 2.40–2.49 Å, 1.0 μB, and metastable, as freeing carriers to a band gains 0.09 eV", "r²SCAN in the perfect crystal": "4 As at 2.49–2.52 Å, 1.0 μB"}, "0": {"r²SCAN at the core": "4 As at 2.50–2.58 Å, 0.0 μB", "r²SCAN in the perfect crystal": "4 As at 2.49–2.51 Å, 0.0 μB", "binding_eV": {"r²SCAN": 1.3, "HSE06": 1.42}}, "−1": {"r²SCAN at the core": "4 As at 2.50–2.60 Å, 1.0 μB", "r²SCAN in the perfect crystal": "4 As at 2.49–2.51 Å, 1.0 μB", "binding_eV": {"r²SCAN": 1.04, "HSE06": 1.08}}, "−2": {"r²SCAN at the core": "4 As at 2.49–2.59 Å, 0.0 μB, but not stable while the clean core is neutral, so the core itself may hold these carriers", "r²SCAN in the perfect crystal": "4 As at 2.49 Å, 0.0 μB"}}, "charge_levels": {"about": "Transitions between the charges that count, in eV above the perfect crystal's valence edge, so with no shallow, hydrogen-like ones. HSE06 has only the charges that r²SCAN makes stable in or near its gap, at the core or in the crystal. The core's are given only within the window in which the clean core stays neutral, as judged by the clean array's bands and by opening a bond to trap two carriers. Here it's narrowed by a deeper trap, which separate runs found by relaxing a guest's charged form without the guest.", "r²SCAN": {"crystal's_gap": 0.96, "in_the_perfect_crystal": {"+1/0": 0.02, "0/−1": 0.27, "−1/−2": 0.57}, "window": [0.14, 0.79], "at_the_core": {"0/−1": 0.54}, "binding_eV_with_the_Fermi_level_at_the_window's_ends": [1.3, 0.82]}, "HSE06": {"crystal's_gap": 1.36, "in_the_perfect_crystal": {"+1/0": 0.02, "0/−1": 0.36, "−1/−2": 0.7}, "window": [0.17, 1.1], "at_the_core": {"+2/0": 0.26, "0/−1": 0.7}, "binding_eV_with_the_Fermi_level_at_the_window's_ends": [1.59, 0.68]}}, "by_place": {"about": "r²SCAN's binding at each unlike place that it relaxed, with the charge 0 there and in the perfect crystal.", "columns": ["x from the core's middle (Å)", "y", "the clean site's volume (% over the crystal's)", "nearest atoms", "binding (eV)"], "rows": [[2.8, 0.5, 5.6, "4 As at 2.50–2.58 Å", 1.3], [0.5, -2.8, 5.7, "4 As at 2.50–2.57 Å", 1.29], [-1.4, 1.0, 5.3, "3 As at 2.40–2.51 Å", 1.01], [-1.4, 1.0, 5.5, "3 As at 2.40–2.52 Å", 1.01], [-1.2, 0.8, 5.3, "3 As + 1 Ga at 2.44–2.63 Å", 0.97], [-1.2, 0.8, 5.5, "3 As + 1 Ga at 2.44–2.65 Å", 0.95], [2.5, 0.4, 5.6, "4 As at 2.49–2.63 Å", 0.69], [-4.4, 0.7, -3.1, "4 As at 2.49–2.53 Å", 0.38], [9.8, -9.3, 0.2, "4 As at 2.49–2.51 Å", 0.07, "between the dislocations"]]}, "structures_in_r²SCAN": {"about": "Of the main states. Atoms are given in Å from the guest, with z along the line, and at the core y normal to {111}. The crystal's nearest neighbours are 2.45 Å apart. A Löwdin charge depends on its basis, and suits only a comparison of the two places.", "clean_core": {"period_ang": 8.02, "in_8.02_ang_of_line": {"rings_of_3_4_5_or_7_atoms": {"5": 4, "7": 8}, "atoms_without_their_four_usual_neighbours": {"As bonded to 1 As and 3 Ga": 2, "Ga bonded to 3 As and 1 Ga": 2}}, "shortest_and_longest_bonds_ang": {"Ga–As": [2.39, 2.62], "As–As": [2.59, 2.59], "Ga–Ga": [2.61, 2.61]}, "least_and_greatest_bond_angle_deg": [91, 127]}, "at_the_core": {"ang_from_the_core's_middle": 2.8, "clean_site's_Voronoi_volume_percent_over_the_crystal's": 5.6, "clean_site's_neighbours": {"As": 4}, "electron's_potential_energy_at_the_clean_site_over_the_far_atoms'_eV": -0.14, "nearest_atoms": "4 As at 2.50–2.58 Å", "ang_off_its_site": 0.01, "host_atoms_that_moved_over_0.3_bonds": 0, "Lowdin_charge_e": 0.68, "moment_added_to_the_cell_muB": 0.0, "atoms": ["Au 0.00 0.00 0.00", "As 1.23 -0.69 2.07", "As 1.27 -1.00 -1.93", "As -2.15 -0.81 -1.14", "As -0.23 2.40 0.92", "Ga -1.38 3.27 -1.00", "Ga 1.23 -3.16 1.69", "Ga 0.07 0.01 -3.79", "Ga -3.80 0.24 0.41", "Ga 3.49 0.01 -1.77", "Ga 2.11 3.24 0.66", "As -0.14 2.43 -3.16", "Ga -2.21 -3.23 -0.76", "Ga 3.53 0.08 2.23", "Ga 0.13 0.10 4.20", "As -1.10 -3.91 1.40", "Ga 1.28 -3.39 -2.33", "As -2.18 -0.91 -3.67", "As 3.33 2.45 -1.42"]}, "in_the_perfect_crystal": {"nearest_atoms": "4 As at 2.49–2.51 Å", "ang_off_its_site": 0.02, "host_atoms_that_moved_over_0.3_bonds": 0, "Lowdin_charge_e": 0.67, "moment_added_to_the_cell_muB": 1.0, "guest's_Hirshfeld_moment_muB": 0.2, "charge_correction_eV": 0.06, "atoms": ["Au 0.00 0.00 0.00", "As 0.09 2.49 -0.02", "As -2.32 -0.92 -0.02", "As 1.16 -0.82 2.06", "As 1.14 -0.81 -2.08", "Ga -1.09 3.25 1.97", "Ga -3.43 -0.05 1.96", "Ga -1.10 3.26 -1.99", "Ga -3.44 -0.05 -1.99", "Ga 3.44 -0.01 -2.02", "Ga 1.16 -3.24 -2.02", "Ga 3.45 -0.02 2.02", "Ga 1.16 -3.25 2.02", "Ga 0.04 -0.03 4.04", "Ga 0.03 -0.02 -4.06", "Ga 2.35 3.32 -0.01", "Ga -2.35 -3.32 -0.01"]}}, "run_times": ["r²SCAN relaxation of the host alone in the dipole's cell, with a search for lower electronic states, in our DFT code (576 atoms): 50 s on one H100.", "a search of a defect's sites and shapes, with the learned potential PET-MAD, 2 runs (576 atoms): 164 to 290 s each on 16 vCPUs (AMD EPYC, Intel Xeon).", "r²SCAN relaxation of the defect in the dipole's cell, with a search for lower electronic states, in our DFT code, 32 runs (576 atoms): 65 to 392 s each on one H100.", "relaxations with a learned potential, and not DFT, 11 runs (576 atoms): 4 to 9 s each on one shared H100.", "r²SCAN relaxation of the host after the guest has left, in the dipole's cell, with a search for lower electronic states, in our DFT code, 2 runs (576 atoms): 62 to 71 s each on one H100.", "HSE06 single point of the defect in the dipole's cell, with a search for lower electronic states, in our DFT code, 4 runs (576 atoms): 121 to 175 s each on one H100.", "HSE06 single point of the host alone in the dipole's cell, with a search for lower electronic states, in our DFT code (576 atoms): 85 s on one H200.", "r²SCAN relaxation of carriers that the clean core traps, in the dipole's cell, with a search for lower electronic states, in our DFT code, 3 runs (576 atoms): 52 to 392 s each on one H200.", "HSE06 single point of carriers that the clean core traps, in the dipole's cell, with a search for lower electronic states, in our DFT code, 2 runs (576 atoms): 87 to 94 s each on one H200.", "r²SCAN relaxation of carriers that the clean core traps, in the dipole's cell, with a search for lower electronic states, in our DFT code (576 atoms): 57 s on one H100.", "dielectric-dependent r²SCAN hybrid single point of the defect in the dipole's cell, with a search for lower electronic states, in our DFT code (576 atoms): 144 s on one H100.", "dielectric-dependent r²SCAN hybrid single point of the host alone in the dipole's cell, with a search for lower electronic states, in our DFT code (576 atoms): 117 s on one H200.", "r²SCAN relaxation of the host alone in the perfect supercell, with a search for lower electronic states, in our DFT code (576 atoms): 41 s on one H100.", "r²SCAN relaxation of the defect in the perfect supercell, with a search for lower electronic states, in our DFT code, 9 runs (576 atoms): 65 to 226 s each on one H100.", "HSE06 single point of the defect in the perfect supercell, with a search for lower electronic states, in our DFT code, 5 runs (576 atoms): 120 to 386 s each on one H100.", "HSE06 single point of the host alone in the perfect supercell, with a search for lower electronic states, in our DFT code (576 atoms): 87 s on one H200.", "dielectric-dependent r²SCAN hybrid single point of the defect in the perfect supercell, with a search for lower electronic states, in our DFT code (576 atoms): 200 s on one H100.", "dielectric-dependent r²SCAN hybrid single point of the host alone in the perfect supercell, with a search for lower electronic states, in our DFT code (576 atoms): 114 s on one H200."]}